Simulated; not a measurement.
{"material": "amorphous SiO₂/largely crystalline HfO₂ with an oxide layer of 75% Y and 25% Ge", "family": "dipole layers between amorphous silica and largely crystalline hafnia", "design": {"dopant": "Y", "codopant": "Ge", "share": 25}, "added_cations_1e14_per_cm2": {"Ge": 1.81, "Y": 5.44}, "method": "Learned potentials made this structure. NEP89 quenched the two films, and PET-MAD relaxed them, and then, with every mass set to 25 u, melted the middle of the stack at 5000 K, held it at 3200 K for 4.5 ps, cooled it to 1400 K in 9 ps and then to 100 K, and relaxed it. r²SCAN at 500 eV (PAW, Γ point, dipole correction) then relaxed it for up to 12 steps, towards 0.12 eV/Å. Atoms tagged 0 stayed where the potentials put them, and those tagged 2 moved as one body. The undoped stacks' and crystalline oxides' values were calculated beforehand in the DFT code, with the same PAW files. A threshold shift is the vacuum step of a blank, which is the same stack with a layer of HfO₂, less this stack's.", "check_against_measurements": "This method missed its check: for six elements, differences between mean shifts were 0.32 V off, where 0.25 was allowed and predicting no change gives 0.44. That supports a large change's direction, and not its size. The other quantities are unchecked. No measured shift was compared for Ge. Measured with Y alone, in other stacks: −0.14 V for 0.1 nm of its oxide, and −0.22 V for 0.7 nm (Zheng et al., IEEE Transactions on Electron Devices, 2022).", "limits": "There is no silicon channel, gate metal or fixed charge, and the layer was put at the interface by hand. The potentials have no explicit long-range electrostatics. PET-MAD's energies favour large dipoles more than r²SCAN's do, so it probably exaggerates differences between layers. The slab's free faces can set its gap. The melt's height is fixed by an assumed volume for each oxide, which the added thickness mostly repeats.", "note": "This is one small glass. Its step scatters from glass to glass by 0.6 to 1.2 V, depending on the layer, so only the mean of many is a prediction. A state's shares are as the DFT code divides it among the atoms, and another division would give other shares.", "zero_of_the_shifts": "The blank only adds HfO₂ to HfO₂, which should shift nothing, yet its vacuum step lies 0.26 ± 0.05 V from that of the stack with no layer, for an unknown cause. So the zero of these shifts is unsure by about that much, and those from the blank were mostly more negative than the measured ones.", "threshold_shift_of_all_cells_V": {"mean": -0.322, "standard_error": 0.075, "cells": 128, "mean_from_the_stack_with_no_layer": -0.057}, "r2SCAN": {"vacuum_step_hafnia_less_silica_eV": -1.867, "slab_gap_eV": 4.042, "highest_filled_state_shares": {"O": 0.94, "Si": 0.02, "Hf": 0.01, "Y": 0.03, "Ge": 0.0}, "lowest_empty_state_shares": {"O": 0.51, "Si": 0.01, "Hf": 0.34, "Y": 0.05, "Ge": 0.08}, "threshold_shift_V": 0.84, "largest_force_left_eV_per_angstrom": 0.275, "dopants": {"Ge": {"effective_coordination_number": 4.31, "oxygen_bond_angstrom": 1.79, "share_of_its_oxygens_on_Si": 0.11, "share_of_its_oxygens_on_Hf": 0.89}, "Y": {"effective_coordination_number": 4.94, "oxygen_bond_angstrom": 2.264, "share_of_its_oxygens_on_Si": 0.45, "share_of_its_oxygens_on_Hf": 0.55}}, "Si_O_Si_bridges": 43, "oxygens_on_one_Si": 10, "O_O_bonds": 0}, "structure_from_the_learned_potentials": {"cell_angstrom": [10.5, 10.5, 29.0], "elements": "O Si O Si O O O O O O Si O Si O O O O Si O Si O O O Si O O Si O O O O Si Si Si O O Si O Si O O O O O O O Si Si Si O Si O Si Si O Si O O O O Si O Si Si O O O O O O Si O O Hf O O O O O O O Hf O O Hf O O Hf Hf Hf Hf O O O O O Hf O O O O O Hf O Hf Hf Hf O Hf O Hf Hf O O O Hf O Hf Hf O O O O Hf O O O O O O Hf O O Hf O O Hf O O Hf Hf O O O O O O Y O Y O O Y Y O Y Ge O O Ge O O O Y O", "tags": "100011000101101101011011100110011111000111001110001001111000010000000100112112122211122211122211212112212121122112112112212212222112221121122211111111111111111111111", "positions_angstrom": [[1.577, 3.443, 10.003], [8.499, 0.38, 6.39], [6.005, 5.307, 7.983], [9.253, 5.872, 6.925], [6.737, 1.186, 12.365], [6.855, 3.736, 9.969], [2.183, 1.842, 8.171], [8.112, 10.235, 7.834], [0.698, 2.908, 6.251], [6.253, 8.87, 9.005], [9.8, 2.844, 7.098], [8.972, 5.222, 10.47], [1.046, 2.004, 9.323], [5.594, 0.103, 7.364], [2.146, 1.649, 13.13], [8.784, 2.536, 11.247], [1.512, 9.627, 7.84], [6.058, 8.095, 10.39], [10.091, 1.973, 8.434], [8.818, 6.776, 9.911], [4.232, 4.086, 9.496], [7.318, 10.379, 5.378], [6.353, 0.829, 9.82], [3.582, 2.202, 12.677], [5.843, 9.325, 11.478], [7.854, 5.862, 6.093], [1.434, 7.113, 6.076], [8.675, 1.874, 13.815], [2.659, 8.376, 9.852], [1.994, 0.681, 5.811], [9.397, 4.352, 7.464], [8.398, 7.355, 14.731], [8.408, 1.354, 12.322], [2.943, 4.202, 10.468], [8.587, 8.049, 13.26], [2.907, 7.956, 12.35], [5.011, 2.874, 6.176], [5.503, 6.865, 5.875], [4.252, 7.87, 5.883], [7.316, 7.112, 10.439], [9.674, 7.916, 10.794], [1.135, 0.839, 10.401], [9.069, 6.907, 8.189], [4.816, 9.271, 5.167], [9.389, 6.149, 14.987], [3.491, 3.596, 11.894], [8.008, 4.008, 11.108], [2.5, 8.381, 8.231], [2.096, 2.129, 6.567], [8.59, 2.023, 6.368], [3.223, 7.239, 10.957], [5.71, 4.23, 5.594], [5.738, 3.947, 8.859], [9.546, 8.827, 12.202], [2.578, 5.776, 10.726], [5.789, 0.441, 11.299], [0.513, 9.059, 12.891], [1.685, 7.072, 7.696], [0.053, 6.23, 5.958], [9.991, 10.393, 6.084], [1.025, 9.971, 6.31], [7.347, 4.272, 12.558], [6.66, 10.376, 8.546], [6.28, 5.552, 6.382], [3.852, 8.416, 7.35], [5.303, 1.534, 5.293], [3.381, 3.003, 6.141], [5.571, 2.79, 7.72], [1.128, 8.597, 5.481], [4.594, 2.284, 13.954], [5.718, 0.02, 5.741], [2.946, 6.941, 5.39], [9.615, 0.023, 17.901], [4.793, 9.602, 18.303], [6.451, 9.226, 22.013], [6.046, 8.119, 17.301], [1.188, 5.205, 20.161], [6.448, 3.979, 22.014], [8.437, 2.498, 19.55], [8.201, 3.653, 23.825], [8.2, 8.904, 23.826], [4.698, 5.093, 22.308], [3.77, 3.286, 18.786], [0.989, 10.339, 19.978], [9.988, 1.124, 19.701], [9.949, 9.227, 22.01], [1.207, 1.211, 23.773], [8.199, 10.342, 22.3], [1.892, 3.942, 18.741], [8.142, 4.046, 18.372], [5.052, 0.435, 14.996], [9.952, 1.252, 21.819], [4.701, 1.211, 23.772], [2.947, 3.98, 22.015], [6.35, 5.177, 18.203], [9.947, 5.043, 18.083], [4.701, 10.341, 22.301], [4.921, 0.219, 19.956], [1.198, 3.651, 23.833], [10.036, 7.869, 17.982], [4.955, 8.006, 19.728], [6.45, 6.503, 21.823], [2.949, 7.757, 23.404], [8.197, 5.276, 20.123], [2.949, 2.504, 23.4], [3.17, 5.491, 16.199], [9.95, 2.506, 23.401], [2.921, 5.914, 18.101], [8.204, 8.926, 17.813], [1.195, 8.904, 23.827], [1.2, 5.091, 22.307], [9.998, 6.526, 19.584], [4.063, 7.224, 15.475], [2.952, 1.257, 21.812], [8.232, 0.001, 20.225], [3.113, 7.035, 19.778], [4.695, 3.651, 23.828], [6.343, 6.54, 19.773], [1.01, 9.194, 18.273], [9.953, 3.976, 22.014], [8.193, 1.214, 23.77], [0.705, 2.44, 18.9], [1.206, 6.463, 23.776], [1.198, 10.343, 22.299], [8.345, 3.522, 16.383], [2.954, 6.507, 21.82], [2.948, 9.231, 22.018], [9.949, 6.503, 21.823], [8.202, 6.463, 23.778], [6.632, 1.528, 15.481], [6.691, 1.188, 19.686], [6.448, 1.253, 21.814], [4.701, 8.9, 23.826], [6.451, 7.755, 23.405], [1.661, 6.074, 15.13], [3.215, 10.118, 14.219], [9.95, 7.759, 23.402], [4.615, 5.515, 20.233], [1.173, 7.698, 19.814], [6.448, 2.506, 23.398], [8.202, 5.093, 22.305], [4.7, 6.46, 23.782], [0.202, 2.197, 15.637], [6.364, 2.667, 18.274], [8.422, 8.582, 15.854], [6.78, 10.428, 18.07], [2.98, 8.707, 18.358], [1.991, 1.074, 15.502], [1.952, 3.917, 16.717], [6.716, 3.432, 14.438], [6.872, 6.657, 14.902], [8.966, 10.357, 11.922], [10.428, 4.491, 15.845], [2.137, 10.205, 11.856], [5.936, 9.242, 14.68], [2.067, 8.21, 14.49], [5.723, 7.787, 15.581], [4.135, 0.363, 16.753], [4.842, 4.216, 16.18], [5.137, 3.833, 17.894], [4.246, 0.98, 11.642], [8.009, 7.68, 19.376], [4.794, 7.12, 10.581], [8.809, 1.302, 15.927], [1.318, 9.632, 16.253]]}, "structure_after_r2SCAN": {"cell_angstrom": [10.5, 10.5, 29.0], "elements": "O Si O Si O O O O O O Si O Si O O O O Si O Si O O O Si O O Si O O O O Si Si Si O O Si O Si O O O O O O O Si Si Si O Si O Si Si O Si O O O O Si O Si Si O O O O O O Si O O Hf O O O O O O O Hf O O Hf O O Hf Hf Hf Hf O O O O O Hf O O O O O Hf O Hf Hf Hf O Hf O Hf Hf O O O Hf O Hf Hf O O O O Hf O O O O O O Hf O O Hf O O Hf O O Hf Hf O O O O O O Y O Y O O Y Y O Y Ge O O Ge O O O Y O", "tags": "100011000101101101011011100110011111000111001110001001111000010000000100112112122211122211122211212112212121122112112112212212222112221121122211111111111111111111111", "positions_angstrom": [[1.581, 3.438, 10.009], [8.499, 0.38, 6.39], [6.005, 5.307, 7.983], [9.253, 5.872, 6.925], [6.898, 1.031, 12.324], [6.858, 3.709, 9.949], [2.183, 1.842, 8.171], [8.112, 10.235, 7.834], [0.698, 2.908, 6.251], [6.272, 8.86, 8.976], [9.8, 2.844, 7.098], [9.01, 5.152, 10.378], [1.046, 1.998, 9.321], [5.594, 0.103, 7.364], [2.295, 1.627, 13.049], [8.831, 2.424, 11.034], [1.512, 9.627, 7.84], [6.137, 8.068, 10.352], [10.091, 1.973, 8.434], [8.903, 6.719, 9.863], [4.237, 4.059, 9.488], [7.318, 10.379, 5.378], [6.417, 0.851, 9.793], [3.721, 2.226, 12.618], [5.809, 9.305, 11.416], [7.854, 5.862, 6.093], [1.434, 7.113, 6.076], [9.112, 1.527, 13.509], [2.752, 8.383, 9.826], [1.994, 0.681, 5.811], [9.397, 4.352, 7.464], [8.765, 7.095, 14.341], [8.579, 1.172, 12.065], [2.951, 4.196, 10.447], [8.792, 7.927, 12.959], [3.128, 7.928, 12.234], [5.011, 2.874, 6.176], [5.503, 6.865, 5.875], [4.252, 7.87, 5.883], [7.457, 7.18, 10.463], [9.927, 7.777, 10.608], [1.166, 0.833, 10.393], [9.069, 6.907, 8.189], [4.816, 9.271, 5.167], [9.786, 5.912, 14.469], [3.516, 3.653, 11.899], [8.087, 3.915, 11.008], [2.5, 8.381, 8.231], [2.096, 2.129, 6.567], [8.59, 2.023, 6.368], [3.345, 7.197, 10.846], [5.71, 4.23, 5.594], [5.738, 3.947, 8.859], [9.756, 8.747, 11.941], [2.61, 5.781, 10.644], [5.868, 0.424, 11.249], [0.677, 9.047, 12.685], [1.685, 7.072, 7.696], [0.053, 6.23, 5.958], [9.991, 10.393, 6.084], [1.025, 9.971, 6.31], [7.524, 4.147, 12.487], [6.66, 10.376, 8.546], [6.28, 5.552, 6.382], [3.852, 8.416, 7.35], [5.303, 1.534, 5.293], [3.381, 3.003, 6.141], [5.571, 2.79, 7.72], [1.128, 8.597, 5.481], [4.732, 2.289, 13.884], [5.718, 0.02, 5.741], [2.946, 6.941, 5.39], [10.221, -0.376, 17.42], [5.29, 9.293, 17.828], [7.07, 8.802, 21.415], [6.557, 7.733, 17.06], [1.769, 4.808, 19.594], [7.067, 3.556, 21.416], [9.066, 2.018, 18.63], [8.82, 3.23, 23.227], [8.82, 8.481, 23.228], [5.318, 4.67, 21.71], [4.063, 2.969, 18.22], [1.598, 9.962, 19.469], [10.592, 0.751, 19.123], [10.568, 8.804, 21.411], [1.826, 0.787, 23.175], [8.818, 9.919, 21.702], [2.238, 3.589, 18.029], [8.647, 3.789, 17.819], [5.388, 0.277, 14.682], [10.572, 0.829, 21.22], [5.32, 0.787, 23.174], [3.566, 3.557, 21.417], [7.07, 5.083, 17.65], [10.597, 4.622, 17.512], [5.32, 9.918, 21.702], [5.524, -0.152, 19.46], [1.817, 3.228, 23.235], [10.608, 7.486, 17.474], [5.404, 7.629, 19.365], [7.069, 6.08, 21.225], [3.568, 7.334, 22.806], [8.871, 4.896, 19.578], [3.568, 2.081, 22.802], [3.601, 5.158, 15.618], [10.569, 2.083, 22.803], [3.279, 5.561, 17.497], [8.801, 8.653, 17.446], [1.814, 8.481, 23.229], [1.819, 4.668, 21.709], [10.602, 6.122, 19.037], [4.496, 6.966, 15.113], [3.571, 0.834, 21.214], [8.813, -0.373, 19.629], [3.602, 6.641, 19.184], [5.314, 3.228, 23.23], [6.962, 6.4, 19.165], [1.569, 8.828, 17.8], [10.572, 3.553, 21.416], [8.812, 0.791, 23.172], [1.402, 1.87, 18.19], [1.825, 6.04, 23.178], [1.817, 9.92, 21.701], [8.7, 3.381, 15.854], [3.573, 6.084, 21.222], [3.567, 8.808, 21.42], [10.568, 6.079, 21.225], [8.82, 6.039, 23.18], [6.929, 1.429, 15.181], [7.263, 0.889, 19.117], [7.067, 0.83, 21.216], [5.32, 8.477, 23.228], [7.07, 7.331, 22.807], [2.043, 5.887, 14.691], [3.577, 10.079, 13.909], [10.569, 7.336, 22.804], [5.266, 5.005, 19.4], [1.739, 7.331, 19.351], [7.067, 2.082, 22.8], [8.821, 4.669, 21.707], [5.319, 6.037, 23.184], [0.446, 1.939, 15.382], [6.765, 2.673, 18.249], [8.856, 8.251, 15.518], [7.326, 10.181, 17.487], [3.539, 8.284, 17.816], [2.335, 1.072, 15.313], [2.44, 3.503, 15.966], [6.926, 3.455, 14.428], [7.252, 6.385, 14.553], [9.038, 10.183, 11.533], [10.842, 4.198, 15.19], [2.305, 10.195, 11.756], [6.304, 9.06, 14.611], [2.424, 8.054, 14.272], [6.149, 7.496, 15.312], [4.576, 0.118, 16.469], [5.368, 4.138, 16.052], [5.525, 3.879, 17.873], [4.377, 1.078, 11.529], [8.676, 7.382, 19.002], [4.908, 7.031, 10.469], [9.063, 1.045, 15.572], [1.838, 9.45, 15.903]]}, "run_times": ["melt and quench of 2 cells with the learned potential PET-MAD, 64 runs (165 atoms): 2,286 to 6,324 s each on 4 vCPUs (AMD EPYC, Intel Xeon).", "r²SCAN relaxation, 128 runs (165 atoms): 93 to 1,275 s each on 16 vCPUs (AMD EPYC, Intel Xeon).", "HSE06 single point, 4 runs (165 atoms): 415 to 929 s each on 16 vCPUs (AMD EPYC, Intel Xeon)."]}